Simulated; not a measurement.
{"formula": "CoRh3", "space_group": "P6_3/mmc", "property": "orbital make-up of the electronic states", "method": {"name": "r²SCAN, with Löwdin's projections of the states", "program": "our DFT code", "known_error": "In our tests on 61 crystals, our DFT code and VASP agreed within 0.05 eV on a centre and 1 point on a share nine times in ten, but another choice of orbitals often changes a share by 10 to 60% of itself, and typically moves a centre by 0.1 eV, or by 0.3 for an early metal's d and 0.7 for a metal's p."}, "notes": ["Our DFT code projects the states on free atoms' orbitals, made orthogonal by Löwdin's method, and our own script averages over energy, so counts and shares are approximate.", "A shell's centre is the mean energy of the middle 80% of its filled states, over all its element's atoms, and its marks are the means around their 10% and 90% points. Its count includes its share of the bonds, so a formally empty shell has one too.", "Energies are from the Fermi level, and states are counted down to −12 eV. A shell may have gaps between its marks, so its centre is a mean and needn't be a level. Weight in a distant band can pull a mark far out, and the centre too.", "Densities of states are of both spins, and are converged to about 5%, except beside narrow peaks and in dips. Those at the Fermi level are averaged over about 0.1 eV, so beside a steep edge they take in its tail.", "The rest of the states lies in shells that aren't named, such as most elements' outer s, or in no orbital, as between the atoms. Most metals' empty p shells aren't projected on, so their neighbours' counts and shares take in part of that weight.", "The remaining notes are on the crystal's structure and ground state.", "r²SCAN puts the magnetic metals Cr, Fe and Co too low in energy beside many of their compounds, so one that has been made can seem unstable, most of all where that element is among its competing phases.", "r²SCAN can give a metal moments that are too large, or that the real one lacks, and can choose the wrong order."], "structure": {"cell": {"a": 5.334, "c": 4.294}, "sites": [["Co", "2c", "1/3", "2/3", 0.25], ["Rh", "6h", 0.8314, 0.6628, 0.25]], "relaxed_in": "r²SCAN", "starting_structure": "a calculated one from the Alexandria database"}, "values": {"filled_shells": {"Co 3d": {"electrons_per_atom": 7.6, "centre_eV": -2.93, "lower_mark_eV": -5.1, "upper_mark_eV": -0.7}, "Rh 4d": {"electrons_per_atom": 8.2, "centre_eV": -3.06, "lower_mark_eV": -5.4, "upper_mark_eV": -0.7}}, "states_at_the_fermi_level_per_eV_per_atom": 0.78, "mean_states_per_eV_per_atom_in_ranges_from_the_fermi_level": {"−1.5 to 0 eV": 1.36, "−0.3 to 0 eV": 0.83, "0 to 0.3 eV": 0.93, "0 to 1.5 eV": 1.1}, "shares_at_the_fermi_level_percent": {"Rh 4d": 66, "Co 3d": 26, "the rest": 8}, "states_at_the_fermi_level_per_eV_per_atom_of_its_element": {"Co 3d": 0.82, "Rh 4d": 0.68}}, "ground_state": {"method": "r²SCAN", "program": "our DFT code", "energy_above_hull_meV_per_atom": 16, "magnetic_order": "ferromagnetic"}, "notes_on_the_results": {"notes": ["Within 1.5 eV of the Fermi level the density of states, per eV and atom and averaged over about 0.1 eV, is highest (1.91) at −0.75 eV. Within 1.5 eV of the Fermi level it is lowest (0.37) at the upper end of that range."]}, "run_times": {"this_property": ["Our DFT code, r²SCAN single point with density of states (8 atoms, 8×8×8 k-mesh, 2,940-point k-mesh for the density of states, spin-polarised): 78 s on 16 vCPUs (Intel Xeon)."]}}